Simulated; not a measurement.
{"formula": "YMg", "space_group": "Pm-3m", "property": "the elastic constants, and the bulk, shear and Young's moduli", "method": {"name": "small strains, starting from the crystal as relaxed in vdW-DF-cx", "program": "VASP 6.6.1", "run_in": "vdW-DF-cx", "as_run": ["These runs relaxed the crystal again, and strained it, with the PAW file Y_sv.", "VASP strained the relaxed crystal, in vdW-DF-cx."], "in_general": "The cell is strained slightly along each independent direction, its atoms are relaxed, and the elastic constants are read from the stresses, in the ground state's own method and magnetic order. The moduli are Hill's means for a dense polycrystal at 0 K. They say how a perfect crystal gives at first, and nothing of when it yields or breaks. Our DFT code, VASP or ABINIT gives the forces and stresses, and our own scripts fit the constants to them. Outside our DFT code they also relax the atoms, and they correct VASP's stress for its cutoff."}, "notes": ["VASP strained the relaxed crystal, in vdW-DF-cx."], "caution": "Some of these results are doubtful; see the notes after them.", "structure": {"cell": {"a": 3.772}, "sites": [["Y", "1a", 0, 0, 0], ["Mg", "1b", 0.5, 0.5, 0.5]], "relaxed_in": "vdW-DF-cx", "starting_structure": "a measured one from the Crystallography Open Database"}, "values": {"bulk_modulus_in_GPa": 41, "shear_modulus_in_GPa": 21, "Young's_modulus_in_GPa": 54}, "notes_on_the_results": {"notes": ["Elastic constants in GPa (atoms relaxed under strains of about 2%): C₁₁ = 51.3, C₁₂ = 36.0, C₄₄ = 40.2.", "A polycrystal, by Hill's mean: bulk modulus 41.1 GPa, shear modulus 21.0 GPa, Young's modulus 53.8 GPa, Poisson's ratio 0.28. The crystal is so anisotropic that the mean is only a rough guide, since Reuss's and Voigt's bounds put the shear modulus between 14.8 and 27.2 GPa.", "These runs relaxed the crystal again, and strained it, with the PAW file Y_sv. The structure given here is from a relaxation with Y_sv_GW, and its volume is 0.1% larger than theirs."]}, "run_times": {"this_calculation": ["VASP, vdW-DF-cx single point for the elastic constants, 3 runs (2 atoms, light settings): from 12 s (686 k-points) to 24 s (686 k-points, spin-polarised) on 16 vCPUs, summing to 52 s.", "VASP, vdW-DF-cx relaxation for the elastic constants, 2 runs (2 atoms, 3 steps): 46 s (2,048 k-points) and 1.9 min (864 k-points) on 16 vCPUs.", "The learned potential PET-OMat, finite-difference Hessian to precondition DFT's relaxation for the elastic constants, 3 runs (2 atoms): 1 to 17 s each on 4 vCPUs (AMD EPYC), summing to 19 s.", "VASP, vdW-DF-cx relaxation in a fixed cell for the elastic constants, 2 runs (2 atoms, 22×22×22 k-mesh, 1 step): 2.1 to 2.4 min each on 16 vCPUs (AMD EPYC).", "Together these used 2.2 vCPU-hours."]}}